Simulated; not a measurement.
{"fragment": "Si3H8", "formula": "Si3H8", "covered_by": "Si*, 20 in the cell, or 12.6 a nm²", "face": "MnP-type RhSi(011)", "about": "Part of a network of reactions for the thermal atomic layer deposition of RhSi on itself. The slab was cut from the crystal at rev-vdW-DF2's lattice (a = 5.570, b = 3.107, c = 6.393 Å), and is 7.0 Å thick, with its lowest 50% of atoms held and Si outermost. In rev-vdW-DF2 it had the lowest surface energy of 38 endings of 9 low-index faces that aren't polar, each in its smallest cell, at chemical potentials midway between those of the film's equilibria with its two neighbouring solids. In rev-vdW-DF2's tests of this slab with Cl, CO and an adatom, a finer k-mesh than the energies' moved an energy of adsorption by up to 0.02 eV (1.2%), and more held layers by 0.05 eV (3.8%), where the percentages are of those energies' mean size. The film is taken to be this form of the crystal, though it may grow in another, or be amorphous.", "method": "Plane-wave PAW DFT in our DFT code. rev-vdW-DF2 made the structures and vibrations, from starts that learned potentials proposed, and r²SCAN+rVV10, optB88-vdW and RPBE are single points on those structures. optB88-vdW is close kin to rev-vdW-DF2, so their agreement shows little. RPBE has no dispersion, so it binds large fragments too weakly, to the slab and to each other. A star marks what is adsorbed. Energies are electronic, with no zero-point energy unless they say so. PET-MAD ran with D3 dispersion. The slab is Rh48Si48, with its lowest 48 atoms held, in a cell of 1.58 nm² by 27.5 Å, with a dipole correction. Its k-mesh is 2×2 shifted for structures and 2×2 shifted for energies, which are extrapolated from a Gaussian smearing of 0.2 eV. Each energy had a search for lower electronic states. rev-vdW-DF2's also tested for a magnet, and the other methods have spin only where it found one. In a bond or a structure the slab's atoms are marked (s) and the layer's (l), and z is from the slab's highest atom under the layer alone. Atoms count as bonded within 1.22 times the sum of their covalent radii plus 0.1 Å, and hollows of different stacking aren't told apart. Wavenumbers are with the slab held still, so by the reduced mass the stretch of a bond to one of its atoms is too low, by up to about half where that atom is much the lighter. The layer is held still too, so the stretch of a heavy atom's bond to one of its light atoms can be several times too low. The layer serves as the surface. Its atoms stay near their places in the lowest arrangement found in which all touch the slab, and none of the slab's moves by over about 1.8 Å. Each energy is taken against that layer alone. Whatever the equation names is added to the whole layer. Whether such a layer would form, or last at a process's temperature, isn't tested here.", "the_layer_alone_in_rev-vdW-DF2": {"copies_by_their_bonds": {"Si to 2 Rh and 1 Si": 8, "Si to 1 Rh and 1 Si": 7, "Si to 1 Si": 3, "Si to 2 Rh": 1, "Si to 1 Rh and 2 Si": 1}, "contacts_of_bonding_length_between_copies": {"Si–Si": 27}}, "known_errors": ["Against 9 binding energies of H, O and small molecules on Ru, Rh and Ir, derived from measurements, the mean absolute error was 0.33 eV (29% of the mean size) in rev-vdW-DF2, 0.49 (43%) in r²SCAN+rVV10, 0.33 (29%) in optB88-vdW and 0.29 (25%) in RPBE. In rev-vdW-DF2, all of them were too strong. RPBE's error is mostly that of NH₃ and two alkanes, which it binds too weakly or not at all. In rev-vdW-DF2, 7 differences between them of over 0.2 eV (0.61 on average) were 25% off, and 100% had the right sign. So rev-vdW-DF2 missed our pass mark (0.2 eV and 25%, with differences under 50% off and 85% right in sign). Trends between faces are barely tested. No measured case had a halogen, a precursor or a large ligand, or was on Mo or a compound.", "That check is of clean faces. Among spectators only two values were checked, water's binding among O on Ru and CO's barrier to burning among O on Rh (with 0.44 of a layer, against the measured 0.5), and the mean absolute error was 0.18 eV (20% of the mean size) in rev-vdW-DF2, 0.33 (37%) in r²SCAN+rVV10, 0.18 (21%) in optB88-vdW and 0.27 (30%) in RPBE. These are too few for a pass.", "A lower arrangement may exist. A fragment that is no step's reactant has seldom had such a start.", "Of 161 random states and tops on covered faces, a search twice as long from another seed found one lower by over 0.1 eV for 29 (18%), by 1.12 eV at most, and only a higher one for 25. It found one for 1 of the 2 that had none.", "In 14 random cases with no spin in the narrower cells, VASP's r²SCAN+rVV10 gave the saddles' heights over their two ends within 0.008 eV of this program's on average (1.0% of their mean size), and 0.04 eV at worst."], "search": "The learned potential PET-MAD relaxed 112 starts, and then 64 changes to the lowest. The starts brought the free molecule down onto the layer, so a lower form may lie behind a barrier. Another learned potential relaxed the lowest again, with more starts. DFT relaxed 5 of the proposed structures.", "reaction": "Si3H8(g) → Si3H8*", "its_energy_eV": {"covered": {"rev-vdW-DF2": -0.58, "r²SCAN+rVV10": -0.55, "optB88-vdW": -0.69, "RPBE": 0.34, "range": "1.03 eV, 191% of their mean size (0.14 eV without RPBE)", "signs": "differ, but only by RPBE's"}, "clean": {"rev-vdW-DF2": -1.11, "r²SCAN+rVV10": -1.34, "optB88-vdW": -0.88, "RPBE": 0.18}}, "rise_from_the_clean_face_eV": {"rev-vdW-DF2": 0.53, "r²SCAN+rVV10": 0.79, "optB88-vdW": 0.19, "RPBE": 0.16, "range": "0.63 eV, 151% of their mean size (0.60 eV without RPBE)", "signs": "agree"}, "in_rev-vdW-DF2": {"bonded": "no bond to the slab", "bonded_on_the_clean_face": "Si to 1 Rh and 1 Si; H to 1 Rh (×2); H to 1 Si (×2); Si to 1 Rh", "bonds_to_the_slab_Å": "none, and the nearest contact is 3.04 Å", "own_bonds_Å": {"Si1–H2": 1.5, "Si1–H3": 1.5, "Si1–H4": 1.5, "Si1–Si5": 2.35, "Si5–H6": 1.5, "Si5–H7": 1.5, "Si5–Si8": 2.35, "Si8–H9": 1.5, "Si8–H10": 1.5, "Si8–H11": 1.5}, "bader_charge_e": -0.06, "bader_charges_e": {"Si1": 1.92, "Si5": 1.27, "Si8": 1.93}, "work_function_eV": {"the_layer_alone": 4.66, "with_it": 4.64}, "wavenumbers_cm-1": "37 39 48 55 69 93 105 127 134 319 367 409 417 449 539 562 675 679 836 847 885 903 909 912 915 2111 2122 2125 2128 2136 2143 2147 2152", "structure_Å": "Si1 0.00 0.00 4.85; H2 0.27 -0.26 6.30; H3 1.24 -0.34 4.07; H4 -1.10 -0.91 4.40; Si5 -0.59 2.26 4.56; H6 -1.77 2.56 5.43; H7 -1.01 2.51 3.15; Si8 1.15 3.74 5.12; H9 1.36 3.75 6.60; H10 0.79 5.13 4.68; H11 2.43 3.35 4.46"}, "notes": ["Si3H8* is bound differently on the clean face (Si to 1 Rh and 1 Si; H to 1 Rh (×2); H to 1 Si (×2); Si to 1 Rh), so the two faces' values are of unlike states."], "doubts": ["Some of these results are doubtful; see the notes after them."], "notes_on_the_results": {"doubts": ["In rev-vdW-DF2 3 of 5 starts of Si3H8* on the clean face didn't stay as they were. The lowest of those became SiH3SiHSiH3* + H*, 0.37 eV below the given state, which may be short-lived.", "On PET-MAD 14 of 48 starts of Si3H8* on the clean face broke up, so it may split as it lands. Its state is only the lowest that stayed whole."]}, "run_times": ["a search for a fragment's layers with the learned potential PET-MAD (132 atoms): 6,828 s on 16 vCPUs (AMD EPYC).", "anneals by molecular dynamics, and relaxations with a learned potential, and not DFT (116 atoms): 104 s on one shared H100.", "relaxations with a learned potential, and not DFT, 2 runs (116 to 127 atoms): 1 to 29 s each on one shared H100.", "rev-vdW-DF2 relaxation of a slab in our DFT code, 9 runs (116 to 127 atoms): 104 to 676 s each on 16 vCPUs (AMD EPYC, Intel Xeon).", "rev-vdW-DF2 single point on a slab in our DFT code, with a search for lower electronic states, 4 runs (116 to 127 atoms): 54 to 609 s each on 16 vCPUs (AMD EPYC, Intel Xeon).", "a search for a fragment's poses with the learned potential PET-MAD (127 atoms): 954 s on 16 vCPUs (Intel Xeon).", "r²SCAN+rVV10 single point on a slab in our DFT code, with a search for lower electronic states, 2 runs (116 to 127 atoms): 153 to 201 s each on 16 vCPUs (AMD EPYC).", "optB88-vdW single point on a slab in our DFT code, with a search for lower electronic states, 2 runs (116 to 127 atoms): 56 to 109 s each on 16 vCPUs (AMD EPYC, Intel Xeon).", "RPBE single point on a slab in our DFT code, with a search for lower electronic states, 2 runs (116 to 127 atoms): 49 to 56 s each on 16 vCPUs (AMD EPYC, Intel Xeon).", "rev-vdW-DF2 force constants of an adsorbate by finite differences in our DFT code, 2 runs (127 atoms): 620 to 776 s each on 16 vCPUs (AMD EPYC)."]}